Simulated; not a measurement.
{"formula": "BaZnAs2", "space_group": "I4/mmm", "property": "optical response and colour of a metal", "method": {"name": "r²SCAN+rVV10", "program": "dft", "known_error": "In our tests on 21 metals, its reflectance near 633 nm missed the measured one by 4 percentage points in the median, but by 19 to 28 in copper, TiN and AuAl₂, and in an earlier test by 38 in VN."}, "notes": ["The spectrum is that of independent particles, without local fields or spin–orbit coupling. The free electrons' damping isn't calculated, but taken as 0.1 eV. The transitions between bands are smeared by 0.1 eV, and their lifetimes, which would smooth peaks and dips, are left out.", "A reflectance is a flat surface's at normal incidence, and the colour is that of its mirror reflection in daylight. They and ε are means over polarisations. The film is free-standing and has that mean ε, and the sunlight is AM1.5G. The sphere is far smaller than the wavelength, and a value for a range is a mean over photon energy. The dip is the lowest clear local minimum from 390 to 750 nm, and its place is only rough.", "The lowest plasmon is taken as the first energy at which ε₁ rises through zero with an ε₂ under 2, or under 5 if that zero is sharp. The strongest peak of energy loss can lie far higher."], "caution": "The crystal's structure or ground state is in some doubt; see the notes after the results.", "values": {"unscreened_plasma_energy_of_free_electrons_eV": 3.79, "least_unscreened_plasma_energy_over_polarisations_eV": 0.23, "polarisation_of_plasmon_and_onset": "across c", "lowest_plasmon_eV": 1.86, "interband_onset_eV": null, "width_of_clear_window_above_plasmon_eV": 0.0, "reflectance_percent": {"450 nm": 31, "550 nm": 23, "633 nm": 20, "650 nm": 21}, "permittivity_at_633_nm": {"ε1": 5.2, "ε2": 2.3}, "dip_in_reflectance": {"wavelength_nm": 630, "reflectance_percent": 20}, "interband_ε2": {"0.5 eV": 7.3, "0.75 eV": 10, "1 eV": 3.7, "1.25 eV": 2.5, "1.5 eV": 2.1, "2 eV": 2.3, "3 eV": 6.8, "5 eV": 12}, "colour_CIELAB": {"L*": 55, "a*": 1, "b*": -11, "C*": 11}, "sunlight_absorbed_by_an_opaque_piece_percent": 54, "daylight_through_a_10_nm_film_percent": 66, "width_of_hyperbolic_range_eV": 1.4, "absorption_of_a_small_sphere_in_water_um2_per_um3": {"400 to 700 nm": 9.9, "700 to 1350 nm": 15}, "mean_interband_ε2_from_800_to_2500_nm": 5.2}, "structure": {"cell": {"a": 4.097, "c": 23.391}, "sites": [["Ba", "4e", 0, 0, 0.1125], ["Zn", "4d", 0, 0.5, 0.25], ["As", "4c", 0, 0.5, 0], ["As", "4e", 0, 0, 0.3147]], "relaxed_in": "r²SCAN+rVV10", "starting_structure": "a calculated one from the Alexandria database"}, "ground_state": {"method": "r²SCAN+rVV10", "program": "dft", "energy_above_hull_meV_per_atom": 59, "magnetic_order": "none"}, "notes_on_the_results": {"notes": ["The free electrons' plasma energy is 3.79 eV (4.6 across c and 0.2 along c). The plasmon is given for light polarised across c, where the crystal conducts best. With the transitions between bands, the lowest plasmon lies at 1.86 eV, where that polarisation's ε₁ rises through zero and ε₂, with the free electrons' part, is 2.4. With such a loss a zero counts only if its width is under a fifth of its energy, and this one's width is 0.31 eV. By axis, the lowest plasmons are: 1.86 eV across c and none under 8 eV (a zero at 5.60 eV is too damped) along c.", "Up to 8 eV, the mean ε₂ of the transitions between bands has a local peak of 14 at 4.1 eV. For light polarised across c, the ε₂ of the transitions between bands is already over 1 at 0.3 eV, the lowest energy that is looked at, so no onset is given. It is over 1 at the plasmon, so no clear window, in which it would stay under 1, opens there.", "At 633 nm, by axis, ε is 1.5 + 2.5i across c and 13 + 1.9i along c. Depending on the polarisation, it reflects 14% across c and 32% along c, a contrast of 18 points.", "Between 0.5 and 5 eV, a small sphere of it in water absorbs with its most prominent peak at 1.66 eV, where its cross-section for each volume is 46 μm² per μm³ and ε is −3.2 + 2.6i for the polarisation that absorbs most. The sphere's plasmon needs ε₁ near −3.5 and a small ε₂.", "From 0.3 eV, the lowest energy that is looked at, to 1.70 eV the crystal is hyperbolic: ε₁ is negative for one polarisation and positive for another, and in both larger in size than ε₂. The loss matters least at 0.48 eV, where ε is −130 + 30i across c and 11 + 0.21i along c. Its upper end is set by the negative ε₁, and just beyond it ε is −2.4 + 2.5i across c.", "The remaining notes are on the crystal's structure and ground state.", "The ground state's bands, in r²SCAN+rVV10, touch or overlap only slightly, and that functional can close a real gap."]}, "run_times": {"this_property": ["r²SCAN+rVV10 single point with independent-particle optics (8 atoms, 324 k-points, 162-point k-mesh for the optics, 117 bands, k·p interpolation between the k-points): 79 s on 4 vCPUs (AMD EPYC)."]}}